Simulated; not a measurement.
{"formula": "Ag2Cu(SeO3)2", "space_group": "C2/m", "property": "band gap", "method": {"name": "HSE06, without phonons or spin–orbit coupling", "program": "dft", "known_error": "In our tests on nine magnetic oxides of copper, HSE06's gap was always wider than the measured one, by 1.4 eV on average."}, "notes": ["Whether the gap is direct is judged in the zone of the magnetic cell, which is twice as large as the crystal's primitive cell and folds its bands.", "Excitations within a partly filled d shell can absorb light far below this gap.", "The remaining notes are on the crystal's structure and ground state.", "r²SCAN binds monovalent Cu in oxides too weakly against divalent Cu and the metal, by about 0.1 eV for each Cu atom in our test against measurement. So it makes Cu₂O unstable against CuO and Cu, though the real one is stable.", "r²SCAN+rVV10 can choose the wrong magnetic order, or give one to a crystal that really has none."], "caution": "The crystal's structure or ground state is in some doubt; see the notes after the results.", "values": {"band_gap_eV": 2.81, "gap_type": "indirect, but nearly direct", "least_direct_gap_eV": 2.83, "sizes_of_the_largest_moments_within_atomic_spheres_μB": {"Cu": 0.73}}, "structure": {"cell": {"a": 11.188, "b": 5.22, "c": 7.699, "beta": 133.9}, "sites": [["Ag", "4i", 0.3908, 0, 0.2327], ["Cu", "2a", 0, 0, 0], ["Se", "4i", 0.251, 0, 0.6817], ["O", "4i", 0.3524, 0, 0.5961], ["O", "8j", 0.1682, 0.2504, 0.1139]], "relaxed_in": "r²SCAN+rVV10", "starting_structure": "a calculated one from the Alexandria database"}, "ground_state": {"method": "r²SCAN+rVV10", "program": "dft", "energy_above_hull_meV_per_atom": 59, "band_gap_eV": 1.11, "magnetic_order": "antiferromagnetic", "kind_of_order_is_decided_in_this_method": false}, "notes_on_the_results": {"notes": ["The remaining notes are on the crystal's structure and ground state.", "The crystal's strongest bonds, judged by their lengths, formed layers before its relaxation, and now form a three-dimensional network.", "The magnetic order is undecided, since the lowest states are too close to rank with confidence.", "The gap depends on the order: in r²SCAN+rVV10 and on the same k-points, another state, with a net moment of 1.0 μB per formula unit, has a gap that is 0.07 eV narrower."]}, "run_times": {"this_property": ["HSE06 single point with band energies (22 atoms, 24 k-points, bands at 4 k-points, spin-polarised): 74 s on 16 vCPUs (AMD EPYC)."]}}